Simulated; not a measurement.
{"formula": "C12H8AgN2O4", "space_group": "P2_1/c", "property": "surface energy and band edges", "of": {"face": "(0 1 1)", "termination": "H, with N (out of NH) at 0.41 Å, C (out of C2H) at 0.65 Å, half a plane of H at 0.97 Å, half a plane of C at 1.18 Å, C (out of CO) at 1.69 Å, H (out of CH) at 1.84 Å, C at 2.23 Å, C (out of CH) at 2.49 Å, O (out of CO) at 2.66 Å, H at 2.93 Å, half a plane of C at 3.06 Å, half a plane of H at 3.31 Å, CH (out of C2H) at 3.65 Å, H (out of NH) at 3.84 Å, C at 4.04 Å, CO at 4.16 Å and O at 4.44 Å beneath it as cut"}, "method": {"name": "r²SCAN+rVV10 on a slab, with HSE06 for the band edges that are marked so", "program": "dft"}, "notes": ["The cut isn't flat, but goes round some atoms.", "The cut breaks 2.5 Ag–N (2.19 Å) bonds per nm², for the two new faces together.", "The slab is bare and stoichiometric. A learned potential (PET-OMat) chose its cut and starting positions, from which r²SCAN+rVV10 relaxed it, with its middle held.", "The remaining notes are on the crystal's structure and ground state.", "Without a U, the gap in r²SCAN+rVV10 of a compound with moments on an open d shell can be several times too narrow.", "r²SCAN+rVV10 can choose the wrong magnetic order, or give one to a crystal that really has none."], "caution": "Some of these results are doubtful; see the notes after them.", "values": {"surface_energy_J_per_m2": null, "ionisation_energy_eV": null, "electron_affinity_eV": null}, "structure": {"cell": {"a": 4.938, "b": 7.664, "c": 14.468, "beta": 102.93}, "sites": [["Ag", "2a", 0, 0, 0], ["C", "4e", 0.1532, 0.1863, 0.8294], ["C", "4e", 0.1776, 0.1906, 0.1731], ["C", "4e", 0.2949, 0.2092, 0.2777], ["C", "4e", 0.3806, 0.6447, 0.0772], ["C", "4e", 0.4672, 0.2481, 0.9695], ["C", "4e", 0.4678, 0.6221, 0.1743], ["O", "4e", 0.0077, 0.7094, 0.8676], ["O", "4e", 0.2792, 0.0632, 0.134], ["N", "4e", 0.2372, 0.1657, 0.9231], ["H", "4e", 0.0356, 0.6205, 0.7057], ["H", "4e", 0.1965, 0.5811, 0.0366], ["H", "4e", 0.3539, 0.5389, 0.2127], ["H", "4e", 0.4707, 0.7274, 0.4547]], "relaxed_in": "r²SCAN+rVV10", "starting_structure": "a measured one from the Crystallography Open Database", "slab": {"atoms": 162, "thickness_A": 20.2, "surface_cell": {"a": 4.94, "b": 16.14, "gamma": 96.1}}}, "ground_state": {"method": "r²SCAN+rVV10", "program": "dft", "energy_above_hull_meV_per_atom": 279, "magnetic_order": "antiferromagnetic"}, "notes_on_the_results": {"notes": ["The slab, or the cell that it's set against, may not have kept the crystal's state of spins and orbitals, since the slab has under a quarter of that cell's gap. So its figures are unreliable, and none is given as a value.", "The remaining notes are on the crystal's structure and ground state.", "Its volume ends 5% smaller than in the measured structure from which it began. The calculation leaves out thermal and zero-point expansion."], "on_the_method": {"known_error": "None applies, since it gives no value."}}, "run_times": {"this_property": ["The learned potential PET-OMat, first guess at the structure, which DFT may not use (54 atoms): 17 s on 4 vCPUs (AMD EPYC).", "The learned potential PET-OMat, screening and relaxations of candidate slabs, 8 runs: from 7 s (at most 96 atoms) to 18 min (at most 200 atoms, 11 faces) on 16 vCPUs, summing to 41 min.", "r²SCAN+rVV10 single point, 12 runs (spin-polarised): from 70 s (54 atoms, 60 k-points) to 19 min (270 atoms, 8 k-points, cell with vacuum) on 16 vCPUs (Intel Xeon), summing to 78 min.", "r²SCAN+rVV10 single point, 2 runs (270 atoms, 24 k-points, spin-polarised, cell with vacuum): 17 to 21 min each on 32 vCPUs (Intel Xeon).", "r²SCAN+rVV10 relaxation in a fixed cell, 8 runs (spin-polarised, cell with vacuum): from 4.4 min (108 atoms, 10 k-points, 13 steps) to 28 min (162 atoms, 12 k-points, 18 steps) on 16 vCPUs (Intel Xeon), summing to 1.8 h.", "r²SCAN+rVV10 relaxation in a fixed cell (270 atoms, 12 k-points, spin-polarised, cell with vacuum, 22 steps): 52 min on 32 vCPUs (Intel Xeon).", "r²SCAN+rVV10 single point with band energies (270 atoms, 24 k-points, bands at 14 k-points, spin-polarised, cell with vacuum): 23 min on 32 vCPUs (Intel Xeon).", "r²SCAN+rVV10 single point with band energies, 4 runs (spin-polarised): from 35 s (54 atoms, 20 k-points, bands at 1 k-point) to 14 min (162 atoms, 44 k-points, bands at 22 k-points, cell with vacuum) on 16 vCPUs (Intel Xeon), summing to 23 min.", "HSE06 single point with band energies (54 atoms, 20 k-points, bands at 9 k-points, spin-polarised): 63 s on 32 vCPUs (AMD EPYC).", "HSE06 single point, 2 runs (108 atoms, spin-polarised, cell with vacuum): 23 min (8 k-points) and 25 min (10 k-points) on 16 vCPUs (Intel Xeon).", "Together these used 141 vCPU-hours.", "These runs were for 3 cuts of its faces together."]}}